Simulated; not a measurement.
{"formula": "EuIn2As2", "space_group": "P6_3/mmc", "property": "the elastic constants, and the bulk, shear and Young's moduli, in a hybrid", "method": {"name": "small strains in a hybrid, starting from the crystal as relaxed in HSEsol", "program": "dft", "run_in": "HSEsol", "in_general": "The crystal is strained slightly along each independent direction, in the hybrid that relaxed it and its own magnetic order. Each cell's atoms are relaxed on a coarse k-mesh, and r²SCAN's change of stress on a fine one corrects for that, except in a magnetic or correlated insulator, or where a strain nearly closes r²SCAN's gap. The moduli are Hill's means at 0 K. The DFT code relaxes the crystal and each strained cell's atoms, and gives the stresses. Our own scripts combine them and fit the constants.", "caveats": ["Those differ slightly, which adds to the error of any difference between the runs, and can by itself fail a check."]}, "caution": "Some of these results are doubtful; see the notes after them.", "structure": {"cell": {"a": 4.195, "c": 17.783}, "sites": [["Eu", "2a", 0, 0, 0], ["In", "4f", "1/3", "2/3", 0.1723], ["As", "4f", "1/3", "2/3", 0.6071]], "relaxed_in": "HSEsol", "starting_structure": "a measured one from the Crystallography Open Database"}, "values": {"bulk_modulus_in_GPa": 55, "shear_modulus_in_GPa": 36, "Young's_modulus_in_GPa": 90}, "notes_on_the_results": {"notes": ["The DFT code strained the relaxed crystal in HSEsol. Its largest moment is 6.91 μB. Its stresses are corrected for a coarse k-mesh by runs of r²SCAN. r²SCAN has next to no gap there, so a second coarse mesh checks that correction.", "Elastic constants in GPa (atoms relaxed under strains of about 2%, x along a and y in the plane of a and b): C₁₁ = 109, C₁₂ = 28.2, C₁₃ = 31.2, C₃₃ = 98.1, C₄₄ = 33.5.", "A polycrystal, by Hill's mean: bulk modulus 55.3 GPa, shear modulus 36.5 GPa, Young's modulus 89.7 GPa, Poisson's ratio 0.23.", "A strain moves atoms by up to 0.07 Å, so a constant may depend on the strain's size.", "With 50 k-points on the coarse mesh in place of 25, the bulk and shear moduli are 55.1 and 36.4 GPa, and single strains' stiffnesses move by up to 2%.", "Held at HSEsol's lattice and not its own, and with its atoms relaxed, r²SCAN gives a bulk modulus of 57.8 GPa and a shear modulus of 32.6 GPa."], "on_the_method": {"caveats": ["The DFT code strained the relaxed crystal in HSEsol. Its largest moment is 6.91 μB. Its stresses are corrected for a coarse k-mesh by runs of r²SCAN.", "With 50 k-points on the coarse mesh in place of 25, the bulk and shear moduli are 55.1 and 36.4 GPa, and single strains' stiffnesses move by up to 2%."]}}, "run_times": {"this_calculation": ["r²SCAN relaxation in a fixed cell for the elastic constants, 5 runs (10 atoms, 784 k-points, spin-polarised): from 2.0 min to 21 min (both of those: 5 steps) on 16 vCPUs, summing to 49 min.", "HSEsol relaxation in a fixed cell for the elastic constants, 5 runs (10 atoms, 25 k-points, spin-polarised): from 4.1 min (3 steps) to 5.6 min (4 steps) on 16 vCPUs, summing to 23 min.", "r²SCAN single point for the elastic constants, 9 runs (10 atoms, spin-polarised): from 16 s (25 k-points) to 29 s (50 k-points) on 4 vCPUs (AMD EPYC), summing to 3.1 min.", "r²SCAN single point for the elastic constants, 5 runs (10 atoms, 784 k-points, spin-polarised): 65 s to 13 min each on 16 vCPUs, summing to 21 min.", "HSEsol single point for the elastic constants, 4 runs (10 atoms, 50 k-points, spin-polarised): 95 s to 7.1 min each on 16 vCPUs, summing to 14 min.", "Together these used 29 vCPU-hours."]}}